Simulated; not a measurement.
{"title": "Diffusion of Pt through Ru₂Al₃, by Ru vacancies", "series": ["Guests in Ru₂Al₃, on the Ru site", "Pt in intermetallic compounds, on a host atom's site"], "method": "Plane-wave PAW DFT in our DFT code, in a neutral periodic cell of the ideal crystal, of fixed size, at 0 K, with no zero-point energy or spin–orbit coupling. The learned potential PET-MAD-S 1.6 proposed starting structures, and gives none of the values. r²SCAN relaxed them with quicker settings: a 2×2×2 k-mesh, a smearing of 0.2 eV, coarser grids, larger cores for a host's late metals, and plane waves that fade out around 390 eV. r²SCAN's energies are single points at those structures, on a 5×5×5 mesh (interpolated from a coarser one) with that cutoff at 570 eV and a search for lower electronic and magnetic states, and are extrapolated from a smearing of 0.1 eV to none. PBEsol, RPBE and optB86b-vdW gave single points on the coarse mesh, with spin only where r²SCAN has moments and with those structures stretched to each one's own lattice, and take r²SCAN's correction for the mesh.", "search": "The potential found 15 forms and tried 65 paths between them. r²SCAN then made 13 relaxations, screened the saddles that could matter by single points, and made 6 climbing-image elastic bands, from bent starts. No saddle's vibrations were calculated. The search allows one vacancy, within 5.5 Å of the guest, and at most one host atom on a wrong site, so it leaves out clusters of vacancies. This is diffusion through the perfect lattice, while in a real film grain boundaries are often much faster.", "definitions": "The migration barrier is the highest saddle of the lowest path found on which the guest can travel without end, over the defect's lowest form. The pair has to travel as a whole, so the vacancy must also get round the guest, or leave it and come back. A binding energy is positive where the two attract. The activation energies are the highest saddle over the lone guest on its site, with and without the cost of making the vacancy, and hold at low temperature while few guests are paired. But where a vacancy costs less than the binding energy, most guests on these sites are paired in equilibrium, so the one with equilibrium vacancies counts from the pair, and equals the migration barrier. Clusters aren't allowed for. A guest that prefers another sort of site has to pay that difference too. A removed host atom goes to a reservoir at either of two limits. Each is where the host meets that pure element (hexagonal close-packed Ru; face-centred cubic Al) or, if that comes first, where the other element's vacancies cost nothing. Each method has its own limits, which are named as in r²SCAN. These are outer bounds, which ignore antisites, the host's other compounds and any that the guest would form. A relaxation volume is by how much the defect would swell the crystal at a fixed shape (which the bulk modulus also assumes), and directions are on the conventional cell's three axes.", "known_errors": "Against measurements, the main method's activation energies with equilibrium vacancies, taken at a pure element's chemical potential or midway between the two and not at these records' narrower limits, were 51% off on average (2.25 eV, and at worst 101% too high, for Mo in MoSi₂) for 10 cases in TiC, ZrC, NbC, NiAl, MoSi₂, TiSi₂, CoSi₂ and TiN, and 9 were too high. That misses our mark for the values. The other functionals erred alike. The cell's size and the search's limits explain a part. The rest, which wasn't tested, is probably that real samples are off stoichiometry, and diffuse by clusters of defects or along boundaries. So diffusion in a real film may be many decades faster. The barrier wasn't checked apart from the other terms. In tests, a final mesh 1.6 times as dense moved 9 barriers by 0.01 eV on average (0.4% of their size, and 0.03 eV at most), and 21 vacancies' formation energies by 0.03 eV on average (1.4% of their size, and 0.13 eV at most). Cells of twice the size moved 14 barriers by 0.09 eV on average (3.0% of their size, and 0.39 eV at most), and 12 vacancies' formation energies by 0.07 eV on average (2.3% of their size, and 0.29 eV at most). VASP in our DFT code's place moved 7 barriers by 0.01 eV on average (0.3% of their size, and 0.02 eV at most), and 4 vacancies' formation energies by 0.01 eV on average (0.3% of their size, and 0.02 eV at most). The search can miss a lower path or form. Of 53 routes that a test searched again, twice as hard and with other potentials, 4 ended with a saddle or a resting form over 0.1 eV lower, and 2 with one that much higher, by up to 23% of the barrier. Binding energies are less sure in proportion. The denser mesh moved 7 of them by 0.03 eV on average (9% of their size, and 0.06 eV at most), and the larger cells moved 10 by 0.04 eV (10%, and 0.14 eV at most).", "doubts": ["Some of these results are doubtful; see the notes after them."], "host": {"name": "Ru₂Al₃", "structure": "Os₂Al₃ type", "space_group": "I4/mmm (139)", "r²SCAN lattice constants, Å": [3.077, 3.077, 14.287], "r²SCAN bulk modulus, GPa": 194, "supercell": "125 sites, at least 13.01 Å from their images", "formation energy, eV per atom": {"r²SCAN": -0.77, "PBEsol": -0.67, "RPBE": -0.67, "optB86b-vdW": -0.67}, "r²SCAN mean Bader charges, e": {"Ru": -2.96, "Al": 1.97}, "r²SCAN chemical potentials, in eV from the pure elements'": {"Ru-rich": {"Ru": 0.0, "Al": -1.28}, "Al-rich": {"Ru": -1.92, "Al": 0.0}}}, "values": {"migration barrier, eV": {"r²SCAN": 3.42, "PBEsol": 3.38, "RPBE": 3.13, "optB86b-vdW": 3.25}, "vacancy's formation energy, eV": {"against pure Ru": {"r²SCAN": 2.63, "PBEsol": 2.42, "RPBE": 2.33, "optB86b-vdW": 2.38}, "Ru-rich": {"r²SCAN": 2.63, "PBEsol": 2.42, "RPBE": 2.33, "optB86b-vdW": 2.38}, "Al-rich": {"r²SCAN": 0.71, "PBEsol": 0.74, "RPBE": 0.64, "optB86b-vdW": 0.71}}, "activation energy with equilibrium vacancies, eV": {"Ru-rich": {"r²SCAN": 5.85, "PBEsol": 5.62, "RPBE": 5.28, "optB86b-vdW": 5.45}, "Al-rich": {"r²SCAN": 3.94, "PBEsol": 3.94, "RPBE": 3.6, "optB86b-vdW": 3.78}}, "binding energy of the lowest pair, eV": {"r²SCAN": 0.2, "PBEsol": 0.18, "RPBE": 0.18, "optB86b-vdW": 0.18}, "activation energy at a fixed concentration of vacancies, eV": {"r²SCAN": 3.23, "PBEsol": 3.2, "RPBE": 2.95, "optB86b-vdW": 3.07}, "r²SCAN binding energy of a pair 5.3 Å apart, partly with the quicker settings, eV": 0.0, "the path's highest hop that moves the guest": {"in which": "the guest moves 3.09 Å", "its top over the lowest pair, eV": {"r²SCAN": 3.12, "PBEsol": 3.1, "RPBE": 2.79, "optB86b-vdW": 2.92}}, "directions": "That barrier is for travel within the (0 0 1) plane or any equivalent. A vacancy that goes further than 5.5 Å from the guest wasn't tried, and might open more directions at that barrier.", "migration barrier in all three dimensions (an upper bound), eV": {"r²SCAN": 6.95, "PBEsol": 6.86, "RPBE": 6.36, "optB86b-vdW": 6.57}, "agreement": "r²SCAN, PBEsol, RPBE and optB86b-vdW put the migration barrier from 3.13 to 3.42 eV, a spread of 8% of r²SCAN's value."}, "rates": {"about": "Each is log₁₀ of a rate in s⁻¹, as ν exp(−E/kT) with that functional's energy. ν is 4.1 THz, the frequency in a sine-shaped well of the limiting hop's r²SCAN height, length and mass. That leaves out the entropy and the number of equivalent hops, which can add two or more decades, and an error of 0.1 eV is 0.75 decades at 400 °C.", "one pair's passages over the highest saddle": {"100 °C": {"r²SCAN": -33.6, "PBEsol": -33.0, "RPBE": -29.7, "optB86b-vdW": -31.3}, "400 °C": {"r²SCAN": -13.0, "PBEsol": -12.7, "RPBE": -10.8, "optB86b-vdW": -11.7}, "800 °C": {"r²SCAN": -3.5, "PBEsol": -3.2, "RPBE": -2.1, "optB86b-vdW": -2.7}}}, "the lowest form, in r²SCAN": {"form": "The guest is on a site of Ru, 0.01 Å from its centre. Empty site: Ru (3.1 Å from the guest).", "guest's nearest atoms' distances, Å": {"Al": [2.53, 2.53, 2.56, 2.56, 2.71, 2.71, 2.72, 2.72, 2.91], "Ru": [2.98, 3.01, 3.01, 3.06]}, "guest's moment, μB": 0.0, "relaxation volume, Å³": -0.2, "atoms around the guest (x y z from it, Å)": "Al 1.66 1.48 1.22; Al 1.66 -1.48 1.22; Al -1.57 -1.56 1.29; Al -1.57 1.56 1.29; Al -1.57 1.58 -1.54; Al -1.57 -1.58 -1.54; Al 1.55 -1.59 -1.57; Al 1.55 1.59 -1.57; Al 0.05 0.00 2.91; Ru 0.01 0.00 -2.98; Ru 0.03 3.01 0.01; Ru 0.03 -3.01 0.01; Ru -3.06 0.00 -0.01"}, "the highest saddle, in r²SCAN": {"on a hop in which": "an atom of Ru moves 3.04 Å", "that atom's nearest atoms' distances, Å": {"Al": [2.32, 2.33, 2.43, 2.43]}, "guest's nearest atoms' distances, Å": {"Al": [2.53, 2.53, 2.58, 2.59, 2.66, 2.7, 2.72, 2.72, 2.98], "Ru": [2.99, 3.01, 3.01, 3.06]}, "guest's Bader charge, e": -2.92, "guest's Bader volume, Å³": 27.3, "guest's moment, μB": 0.0, "relaxation volume, Å³": 5.3, "atoms around the guest (x y z from it, Å)": "Al 1.66 -1.47 1.23; Al 1.32 1.54 1.53; Al -1.58 1.55 1.32; Al -1.58 -1.58 1.30; Al 1.38 1.54 -1.67; Al 1.57 -1.57 -1.54; Al -1.58 -1.60 -1.54; Al -1.59 1.56 -1.56; Al -0.04 -0.08 2.98; Ru 0.03 2.99 0.01; Ru -0.02 -0.04 -3.01; Ru 0.04 -3.01 0.03; Ru -3.06 -0.01 0.01; Ru 3.11 1.51 0.04"}, "path": {"about": "Energies here are r²SCAN's with the quicker settings, over form A, which is the lowest with the final ones. These hops can be repeated without end, and each round advances the guest by 2.18 Å along [1 1 0] on average.", "forms": {"A": {"energy, eV": 0.0, "form": "The guest is on a site of Ru, 0.01 Å from its centre. Empty site: Ru (3.1 Å from the guest)."}, "B": {"energy, eV": 0.22, "form": "The guest is on a site of Ru, 0.03 Å from its centre. Empty site: Ru (4.3 Å from the guest)."}}, "hops": [{"from": "A", "to": "B", "in which": "an atom of Ru moves 3.04 Å", "top, eV": 3.28}, {"from": "B", "to": "A", "in which": "an atom of Ru moves 3.04 Å", "top, eV": 3.28}, {"from": "A", "to": "A", "in which": "the guest moves 3.09 Å", "top, eV": 3.04}]}, "notes_on_the_results": {"doubts": ["A host atom's hop limits the path, and atoms can take wrong sites well under its top. Cycles with two host atoms on wrong sites weren't tried, so the barrier is an upper bound."]}, "run_times": ["r²SCAN relaxation of the perfect supercell, in our DFT code (125 atoms): 48 s on 16 vCPUs (AMD EPYC).", "r²SCAN single points at the full cutoff, on the fine mesh with a search for lower electronic states, and on the coarse mesh, in our DFT code, 8 runs (124 to 125 atoms): 34 to 57 s each on one H100.", "single points in PBEsol, RPBE, optB86b-vdW, in our DFT code, 4 runs (124 to 125 atoms): 10 to 29 s each on one H100.", "relaxations of a reference crystal or molecule in each functional, in our DFT code, 8 runs (1 to 5 atoms): 6 to 97 s each on 8 vCPUs (AMD EPYC, AMD EPYC 9755, Intel Xeon 6975P-C).", "a search for forms and paths with the learned potential PET-MAD-S 1.6, which only proposes structures (124 atoms): 1,230 s on 8 vCPUs (Intel Xeon).", "a stretch of the search for the lowest path, which is many r²SCAN relaxations and elastic bands, in our DFT code (124 atoms): 108 s on one H100.", "a search for single sites' forms with the learned potential PET-MAD-S 1.6, which only proposes structures, 2 runs (124 to 125 atoms): 117 to 248 s each on 4 vCPUs (AMD EPYC, Intel Xeon).", "r²SCAN relaxations of one site, in our DFT code, 2 runs (124 to 125 atoms): 58 to 99 s each on 8 vCPUs (AMD EPYC, AMD EPYC 9755)."]}